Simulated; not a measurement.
{"formula": "Fr2TcBr6", "space_group": "Fm-3m", "property": "relaxed structure and formation energy", "method": {"name": "r²SCAN+rVV10", "program": "dft", "known_error": "On compounds with a large volume per atom in our tests, it missed measured formation enthalpies by 0.06 eV per atom and volumes by 1.7% on average."}, "notes": ["A learned potential took the relaxation's first steps, and DFT finished it. No distortion of lower symmetry was looked for, except any that an order of spins or orbitals brings, so the crystal may be unstable against one.", "The values with spin–orbit coupling rest on a further run, with no atom moved and the spins started along c. All the others leave it out.", "The hull is built from a list of measured and predicted phases of these elements, in the same method. Most of those were relaxed by a learned potential and then loosely by DFT, which in a few left the potential's cell as it was.", "The density takes Tc's mass number as 98.", "The formation energy is relative to bcc Fr (a calculated form, as the solid has never been made), hcp Tc and solid Br₂.", "Our list of phases has no other structure of this formula, so none was compared.", "Nearly all the compounds of Fr from which the hull is built are copies of like elements' compounds, so a missing competing phase is likelier than usual.", "Its gap is called direct or indirect in the zone of the magnetic cell, which is twice as large as the crystal's primitive cell and folds its bands.", "Without a U, the gap in r²SCAN+rVV10 of a compound with moments on an open d shell can be several times too narrow.", "r²SCAN+rVV10 can choose the wrong magnetic order, or give one to a crystal that really has none."], "values": {"formation_energy_eV_per_atom": -1.338, "energy_above_hull_meV_per_atom": 0, "band_gap_eV": 1.93, "gap_is_direct": false, "least_direct_gap_eV": 1.98, "density_g_per_cm3": 5.46, "volume_Å3_per_atom": 34.57, "magnetic_order": "antiferromagnetic", "kind_of_order_is_decided_in_this_method": true, "net_moment_μB_per_formula_unit": 0.0, "formation_energy_with_spin_orbit_eV_per_atom": -1.336, "band_gap_with_spin_orbit_eV": 1.87, "dimensions_of_bonding": 3, "is_polar": false, "nearest_neighbours_Å": {"Tc–Br": 2.53, "Fr–Br": 3.81}, "neighbours": {"Fr": "12 Br at 3.81 Å [FrBr₁₂ cuboctahedron]", "Tc": "6 Br at 2.53 Å [TcBr₆ octahedron]", "Br": "1 Tc at 2.53 Å and 4 Fr at 3.81 Å"}, "lowest_mixture_of_other_formulas": [{"formula": "TcBr4", "space_group": "Pbca", "share_of_atoms": 0.556, "formation_energy_eV_per_atom": -0.566, "structure_is_from": "the Materials Project"}, {"formula": "FrBr", "space_group": "Pm-3m", "share_of_atoms": 0.444, "formation_energy_eV_per_atom": -1.992, "structure_is_by_analogy": true}], "energy_above_that_mixture_meV_per_atom": -139}, "structure": {"cell": {"a": 10.757}, "sites": [["Fr", "8c", 0.25, 0.25, 0.25], ["Tc", "4a", 0, 0, 0], ["Br", "24e", 0.235, 0, 0]], "relaxed_in": "r²SCAN+rVV10", "before_relaxation": {"source": "a guess, made by putting other elements into another crystal's structure, with its cell estimated from like compounds, by learned potentials and a fit to DFT's volumes", "space_group": "Fm-3m", "cell": {"a": 10.748}, "sites": [["Fr", "8c", 0.25, 0.25, 0.25], ["Tc", "4a", 0, 0, 0], ["Br", "24e", 0.2363, 0, 0]]}}, "notes_on_the_results": {"notes": ["The relaxed crystal is itself among the listed phases, one built by analogy with a form of K₂TcBr₆.", "Technetium and francium have no stable isotopes, so this crystal is radioactive."]}, "run_times": {"relaxation_and_ground_state": ["The learned potential PET-MAD, first guess at the structure, which DFT may not use (9 atoms): 18 s on 4 vCPUs (AMD EPYC).", "r²SCAN+rVV10 single point, 7 runs: from 12 s (9 atoms, 3×3×3 k-mesh, light settings) to 49 s (18 atoms, 32 k-points, spin-polarised, light settings) on 4 vCPUs (Intel Xeon), summing to 3.5 min.", "r²SCAN+rVV10 single point, 2 runs (18 atoms, spin-polarised): 22 s (32 k-points, light settings) and 55 s (64 k-points) on 16 vCPUs (Intel Xeon).", "r²SCAN+rVV10 relaxation (9 atoms, 3×3×3 k-mesh, spin-polarised, 4 steps): 56 s on 4 vCPUs (Intel Xeon).", "r²SCAN+rVV10 single point with band energies, 3 runs (18 atoms, spin-polarised): from 20 s (64 k-points, bands at 13 k-points) to 43 s (64 k-points, bands at 29 k-points) on 16 vCPUs, summing to 93 s.", "r²SCAN+rVV10+SOC single point with band energies (18 atoms, 18 k-points, bands at 9 k-points): 99 s on 16 vCPUs (AMD EPYC).", "Together these used 91 vCPU-minutes."]}}